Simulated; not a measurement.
{"material": "amorphous SiO₂/largely crystalline HfO₂ with an oxide layer of 50% Nd and 50% U, at 3.6×10¹⁴ cations/cm²", "family": "thinner and thicker dipole layers between amorphous silica and largely crystalline hafnia", "design": {"dopant": "U", "codopant": "Nd", "share": 50, "cations": 4}, "added_cations_1e14_per_cm2": {"Nd": 1.81, "U": 1.81}, "method": "Learned potentials made this structure. NEP89 quenched the two films, and PET-MAD relaxed them, and then, with every mass set to 25 u, melted the middle of the stack at 5000 K, held it at 3200 K for 4.5 ps, cooled it to 1400 K in 9 ps and then to 100 K, and relaxed it. r²SCAN in our DFT code at 500 eV (PAW, Γ point, dipole correction) then relaxed it for up to 12 steps, towards 0.12 eV/Å. Atoms tagged 0 stayed where the potentials put them, and those tagged 2 moved as one body. The undoped stacks' and crystalline oxides' values were calculated beforehand in our DFT code, with the same PAW files. A threshold shift is the vacuum step of a blank, which is the same stack with a layer of HfO₂, less this stack's. The learned potential is poor for open 4f shells, so it melted La in place of Nd, and only the DFT relaxation tells the two apart. There Nd is trivalent, with its 4f electrons held in the core, so their levels are left out of the gap. The blank's layer has as many cations as this one. What HSE06 adds to the blank is taken from a blank with eight. No cell was tested for whether bonds still join the silica to the hafnia.", "check_against_measurements": "At this dose the method failed its check. With La, Al and Y, mean shifts from the blank were 0.165 V off, where predicting no shift gives 0.166, though the three came out in the measured order. From the stack with no layer, which wasn't the check's zero, they were 0.05 V off. The measured values were interpolated or scaled from other doses, and the other elements and quantities are unchecked at this one. No measured shift was compared for Nd. No measured shift was compared for U.", "limits": "There is no silicon channel, gate metal or fixed charge, and the layer was put at the interface by hand. The potentials have no explicit long-range electrostatics. PET-MAD's energies favour large dipoles more than r²SCAN's do, so it probably exaggerates differences between layers. The slab's free faces can set its gap. The melt's height is fixed by an assumed volume for each oxide, which the added thickness mostly repeats.", "note": "This is one small glass. Its step scatters from glass to glass by 0.6 to 1.2 V, depending on the layer, so only the mean of many is a prediction. A state's shares are as our DFT code divides it among the atoms, and another division would give other shares.", "caution": "Some of these results are doubtful; see the notes after them.", "zero_of_the_shifts": "The blank only adds HfO₂ to HfO₂, which should shift nothing, yet its vacuum step lies 0.21 ± 0.05 V from that of the stack with no layer, for an unknown cause. So the zero of these shifts is unsure by about that much, and those from the blank were mostly more negative than the measured ones.", "threshold_shift_of_all_cells_V": {"mean": -0.228, "standard_error": 0.063, "cells": 125, "mean_from_the_stack_with_no_layer": -0.016}, "r2SCAN": {"vacuum_step_hafnia_less_silica_eV": -1.58, "slab_gap_eV": 2.275, "highest_filled_state_shares": {"Si": 0.02, "O": 0.93, "Hf": 0.02, "Nd": 0.03, "U": 0.0}, "lowest_empty_state_shares": {"Si": 0.0, "O": 0.15, "Hf": 0.01, "Nd": 0.0, "U": 0.84}, "threshold_shift_V": -0.133, "largest_force_left_eV_per_angstrom": 0.025, "dopants": {"Nd": {"effective_coordination_number": 6.7, "oxygen_bond_angstrom": 2.466, "share_of_its_oxygens_on_Si": 0.75, "share_of_its_oxygens_on_Hf": 0.5}, "U": {"effective_coordination_number": 4.48, "oxygen_bond_angstrom": 2.012, "share_of_its_oxygens_on_Si": 0.27, "share_of_its_oxygens_on_Hf": 0.64}}, "Si_O_Si_bridges": 42, "oxygens_on_one_Si": 12, "O_O_bonds": 0}, "structure_from_the_learned_potentials": {"cell_angstrom": [10.5, 10.5, 29.0], "elements": "Si O Si O O O O Si Si Si O Si Si O O O O O Si O O O Si Si O O Si O O Si Si O Si O O O O O Si O O Si O O O O O Si Si O O O O Si Si O O O O O O Si Si O O O O Si O Si O O O Hf Hf O Hf Hf O Hf Hf O O O O O O O O O Hf Hf Hf O O O O O O O Hf Hf Hf Hf O O O O Hf O O O Hf O O Hf O O O O O Hf O O O O O Hf O O O O Hf O Hf Hf Hf Hf O O O O O Hf Nd O O U O O Nd O O O O U O", "tags": "1111100100001101100111010101011000010011100001010010110000011100101110112221112112112111112221111212111212121111121222121121221211121111121112211111111111111", "positions_angstrom": [[6.792, 5.251, 9.68], [9.783, 9.61, 12.701], [1.378, 4.348, 10.702], [4.533, 9.23, 11.842], [7.295, 0.966, 9.788], [4.228, 0.771, 6.2], [3.615, 0.023, 8.555], [10.4, 6.859, 10.308], [8.544, 1.323, 6.316], [1.654, 8.799, 6.82], [7.317, 7.693, 6.298], [6.32, 3.353, 6.352], [5.845, 5.339, 12.418], [7.595, 3.838, 9.477], [10.498, 6.438, 8.742], [3.773, 7.279, 10.26], [6.972, 5.568, 11.265], [3.289, 8.769, 6.651], [4.272, 9.977, 7.17], [5.992, 10.369, 15.079], [0.792, 8.161, 10.82], [4.029, 3.452, 16.779], [1.027, 1.058, 6.032], [6.735, 2.438, 9.319], [3.034, 5.487, 8.217], [4.836, 4.077, 12.266], [7.544, 6.204, 6.94], [9.021, 7.638, 10.797], [8.376, 9.32, 8.181], [3.967, 7.748, 11.832], [5.013, 2.524, 11.826], [3.107, 3.1, 7.326], [0.102, 6.146, 7.162], [7.594, 2.522, 5.768], [7.888, 10.376, 5.9], [8.224, 9.366, 15.825], [9.104, 5.886, 6.633], [1.35, 9.315, 8.362], [7.337, 5.656, 15.007], [1.664, 0.858, 10.183], [0.253, 5.457, 11.069], [2.081, 4.222, 7.862], [1.308, 1.248, 7.637], [0.946, 4.78, 6.854], [2.177, 1.953, 5.253], [1.356, 3.087, 11.705], [8.712, 1.345, 7.961], [7.533, 0.275, 15.504], [7.343, 9.203, 6.9], [6.665, 4.953, 6.36], [2.729, 7.68, 12.921], [1.139, 9.95, 5.773], [3.967, 8.502, 15.263], [3.725, 5.774, 9.661], [8.544, 0.18, 9.085], [5.803, 9.532, 7.292], [6.145, 2.661, 7.831], [0.892, 7.412, 6.512], [7.179, 6.339, 8.519], [5.507, 2.563, 10.323], [1.277, 3.746, 9.195], [2.019, 1.622, 11.542], [2.012, 0.276, 8.749], [4.918, 3.121, 5.515], [2.844, 5.005, 10.784], [10.025, 1.533, 5.671], [1.646, 0.712, 12.82], [9.907, 9.011, 11.228], [5.017, 6.693, 12.55], [3.613, 2.255, 6.026], [5.188, 5.139, 9.507], [9.562, 1.993, 12.274], [2.11, 9.654, 21.898], [9.116, 7.982, 23.028], [0.377, 5.546, 21.42], [1.227, 9.261, 17.473], [9.051, 2.674, 20.895], [2.553, 3.638, 15.212], [9.126, 4.556, 21.925], [10.185, 8.724, 16.259], [5.279, 8.156, 19.339], [7.367, 6.737, 23.156], [8.126, 1.29, 14.419], [7.202, 8.968, 19.664], [5.615, 1.59, 22.602], [1.706, 5.205, 14.174], [1.624, 4.465, 16.87], [7.856, 6.069, 19.381], [9.354, 7.587, 17.602], [2.702, 6.822, 17.255], [3.858, 0.255, 22.435], [7.359, 0.254, 22.446], [5.614, 7.991, 23.021], [3.802, 6.349, 19.495], [3.783, 3.733, 20.252], [0.408, 8.813, 19.795], [3.49, 8.933, 19.406], [3.869, 9.177, 23.738], [5.888, 1.941, 18.908], [9.117, 1.586, 22.618], [0.567, 0.186, 18.784], [7.714, 4.428, 18.254], [0.009, 5.065, 15.356], [3.877, 5.549, 21.418], [0.645, 7.226, 15.345], [2.116, 1.59, 22.6], [7.334, 3.699, 20.362], [2.106, 7.084, 21.221], [5.744, 8.532, 16.09], [3.805, 1.25, 20.667], [9.526, 4.778, 17.16], [5.432, 7.147, 17.611], [2.196, 2.581, 20.816], [5.627, 4.563, 21.915], [0.726, 5.82, 19.359], [0.356, 0.252, 22.445], [5.607, 7.083, 21.216], [3.867, 6.735, 23.159], [9.2, 10.335, 18.387], [0.362, 9.172, 23.746], [5.767, 1.732, 12.981], [7.104, 0.437, 18.623], [7.356, 9.175, 23.747], [5.731, 9.66, 17.822], [2.126, 4.56, 21.916], [0.367, 6.732, 23.165], [7.582, 1.097, 20.601], [7.382, 5.547, 21.418], [0.381, 3.598, 20.503], [7.016, 4.646, 16.267], [5.665, 4.605, 18.488], [5.616, 9.655, 21.886], [2.632, 6.978, 14.772], [1.463, 2.114, 18.657], [0.423, 3.943, 18.406], [8.98, 8.112, 19.429], [5.473, 2.639, 20.704], [2.113, 7.986, 23.026], [0.166, 0.076, 15.241], [0.501, 3.08, 14.915], [0.286, 1.056, 20.621], [9.12, 7.079, 21.22], [9.11, 9.65, 21.901], [2.015, 7.658, 19.091], [5.828, 2.695, 15.138], [9.106, 2.936, 18.776], [3.89, 5.442, 15.328], [10.152, 1.103, 13.697], [6.544, 4.864, 13.812], [3.615, 2.135, 14.578], [3.974, 10.452, 13.579], [7.333, 1.278, 16.773], [8.861, 5.638, 14.53], [6.738, 7.113, 15.169], [3.607, 1.736, 11.673], [4.111, 5.333, 17.546], [9.611, 10.251, 10.192]]}, "structure_after_r2SCAN": {"cell_angstrom": [10.5, 10.5, 29.0], "elements": "Si O Si O O O O Si Si Si O Si Si O O O O O Si O O O Si Si O O Si O O Si Si O Si O O O O O Si O O Si O O O O O Si Si O O O O Si Si O O O O O O Si Si O O O O Si O Si O O O Hf Hf O Hf Hf O Hf Hf O O O O O O O O O Hf Hf Hf O O O O O O O Hf Hf Hf Hf O O O O Hf O O O Hf O O Hf O O O O O Hf O O O O O Hf O O O O Hf O Hf Hf Hf Hf O O O O O Hf Nd O O U O O Nd O O O O U O", "tags": "1111100100001101100111010101011000010011100001010010110000011100101110112221112112112111112221111212111212121111121222121121221211121111121112211111111111111", "positions_angstrom": [[6.784, 5.258, 9.694], [9.787, 9.584, 12.713], [1.382, 4.305, 10.698], [4.534, 9.165, 11.946], [7.299, 0.969, 9.79], [4.228, 0.771, 6.2], [3.615, 0.023, 8.555], [10.415, 6.846, 10.311], [8.544, 1.323, 6.316], [1.654, 8.799, 6.82], [7.317, 7.693, 6.298], [6.32, 3.353, 6.352], [5.842, 5.283, 12.45], [7.567, 3.829, 9.514], [10.498, 6.438, 8.742], [3.754, 7.236, 10.327], [6.953, 5.555, 11.294], [3.289, 8.769, 6.651], [4.272, 9.977, 7.17], [5.956, 10.363, 15.161], [0.794, 8.161, 10.814], [4.111, 3.401, 16.814], [1.027, 1.058, 6.032], [6.713, 2.432, 9.325], [3.034, 5.487, 8.217], [4.86, 4.009, 12.278], [7.544, 6.204, 6.94], [9.028, 7.61, 10.808], [8.376, 9.32, 8.181], [3.952, 7.691, 11.904], [5.016, 2.454, 11.836], [3.107, 3.1, 7.326], [0.102, 6.146, 7.162], [7.594, 2.522, 5.768], [7.888, 10.376, 5.9], [8.159, 9.323, 15.968], [9.104, 5.886, 6.633], [1.35, 9.315, 8.362], [7.33, 5.57, 15.074], [1.674, 0.818, 10.209], [0.279, 5.44, 11.064], [2.081, 4.222, 7.862], [1.308, 1.248, 7.637], [0.946, 4.78, 6.854], [2.177, 1.953, 5.253], [1.354, 3.04, 11.699], [8.712, 1.345, 7.961], [7.498, 0.24, 15.622], [7.343, 9.203, 6.9], [6.665, 4.953, 6.36], [2.693, 7.592, 12.968], [1.139, 9.95, 5.773], [3.974, 8.473, 15.275], [3.718, 5.752, 9.676], [8.544, 0.18, 9.085], [5.803, 9.532, 7.292], [6.145, 2.661, 7.831], [0.892, 7.412, 6.512], [7.179, 6.339, 8.519], [5.463, 2.503, 10.315], [1.273, 3.728, 9.185], [2.015, 1.57, 11.579], [2.012, 0.276, 8.749], [4.918, 3.121, 5.515], [2.861, 4.933, 10.784], [10.025, 1.533, 5.671], [1.65, 0.678, 12.882], [9.9, 8.991, 11.225], [4.983, 6.612, 12.623], [3.613, 2.255, 6.026], [5.186, 5.135, 9.512], [9.588, 1.938, 12.382], [2.083, 9.597, 22.015], [9.089, 7.926, 23.145], [0.35, 5.489, 21.537], [1.177, 9.207, 17.583], [9.022, 2.613, 21.008], [2.569, 3.568, 15.285], [9.099, 4.5, 22.042], [10.157, 8.649, 16.379], [5.267, 8.062, 19.41], [7.34, 6.681, 23.273], [8.112, 1.248, 14.534], [7.159, 8.912, 19.797], [5.587, 1.534, 22.719], [1.71, 5.146, 14.28], [1.663, 4.35, 16.997], [7.814, 6.019, 19.488], [9.331, 7.552, 17.746], [2.67, 6.764, 17.365], [3.83, 0.198, 22.552], [7.331, 0.198, 22.564], [5.587, 7.934, 23.138], [3.784, 6.286, 19.606], [3.758, 3.677, 20.37], [0.396, 8.774, 19.924], [3.49, 8.86, 19.514], [3.842, 9.12, 23.855], [5.825, 1.85, 19.048], [9.09, 1.53, 22.735], [0.535, 0.138, 18.907], [7.7, 4.38, 18.344], [0.011, 5.003, 15.461], [3.85, 5.492, 21.535], [0.632, 7.152, 15.476], [2.089, 1.534, 22.717], [7.301, 3.646, 20.46], [2.078, 7.027, 21.338], [5.736, 8.473, 16.148], [3.768, 1.198, 20.796], [9.532, 4.736, 17.266], [5.396, 7.072, 17.65], [2.167, 2.533, 20.946], [5.6, 4.506, 22.032], [0.715, 5.772, 19.476], [0.329, 0.196, 22.562], [5.58, 7.026, 21.333], [3.839, 6.679, 23.276], [9.163, 10.294, 18.53], [0.335, 9.116, 23.864], [5.789, 1.659, 12.988], [7.054, 0.377, 18.729], [7.329, 9.119, 23.864], [5.72, 9.567, 17.903], [2.099, 4.504, 22.034], [0.34, 6.675, 23.282], [7.561, 1.034, 20.714], [7.355, 5.49, 21.535], [0.35, 3.549, 20.622], [7.024, 4.54, 16.322], [5.642, 4.566, 18.564], [5.589, 9.599, 22.003], [2.617, 6.938, 14.825], [1.433, 2.059, 18.795], [0.413, 3.899, 18.525], [8.954, 8.087, 19.568], [5.444, 2.577, 20.833], [2.086, 7.929, 23.144], [0.116, -0.035, 15.324], [0.53, 3.003, 15.012], [0.241, 1.005, 20.743], [9.092, 7.023, 21.337], [9.083, 9.593, 22.018], [1.995, 7.606, 19.212], [5.888, 2.644, 15.13], [9.086, 2.897, 18.887], [3.886, 5.423, 15.438], [10.149, 1.011, 13.782], [6.532, 4.795, 13.864], [3.684, 2.13, 14.603], [4.022, 10.455, 13.632], [7.275, 1.254, 16.881], [8.865, 5.532, 14.61], [6.754, 7.036, 15.256], [3.605, 1.666, 11.747], [4.069, 5.258, 17.629], [9.597, 10.241, 10.204]]}, "notes_on_the_results": {"known_limit": "Where our DFT code holds a lanthanide's 4f shell in the core, it uses pslibrary's PAW files with an added f projector. That projector was set by agreement with VASP, so a repeat in VASP isn't wholly independent. "}, "run_times": ["melt and quench of 2 cells with the learned potential PET-MAD, 64 runs (157 atoms): 1,991 to 5,179 s each on 4 vCPUs (AMD EPYC, Intel Xeon).", "r²SCAN relaxation in our DFT code, 126 runs (157 atoms): 367 to 2,082 s each on 16 vCPUs (AMD EPYC, Intel Xeon).", "HSE06 single point in our DFT code, 4 runs (157 atoms): 545 to 947 s each on 16 vCPUs (AMD EPYC)."]}